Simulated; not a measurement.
{"material": "amorphous SiO₂/largely crystalline HfO₂ with an oxide layer of Ho", "family": "dipole layers between amorphous silica and largely crystalline hafnia", "design": {"dopant": "Ho", "codopant": null, "share": 50}, "added_cations_1e14_per_cm2": {"Ho": 7.26}, "method": "Learned potentials made this structure. NEP89 quenched the two films, and PET-MAD relaxed them, and then, with every mass set to 25 u, melted the middle of the stack at 5000 K, held it at 3200 K for 4.5 ps, cooled it to 1400 K in 9 ps and then to 100 K, and relaxed it. r²SCAN in our DFT code at 500 eV (PAW, Γ point, dipole correction) then relaxed it for up to 12 steps, towards 0.12 eV/Å. Atoms tagged 0 stayed where the potentials put them, and those tagged 2 moved as one body. The undoped stacks' and crystalline oxides' values were calculated beforehand in our DFT code, with the same PAW files. A threshold shift is the vacuum step of a blank, which is the same stack with a layer of HfO₂, less this stack's. The learned potential is poor for open 4f shells, so it melted Y in place of Ho, and only the DFT relaxation tells the two apart. There Ho is trivalent, with its 4f electrons held in the core, so their levels are left out of the gap.", "check_against_measurements": "This method missed its check: for six elements, differences between mean shifts were 0.32 V off, where 0.25 was allowed and predicting no change gives 0.44. That supports a large change's direction, and not its size. The other quantities are unchecked. No measured shift was compared for Ho.", "limits": "There is no silicon channel, gate metal or fixed charge, and the layer was put at the interface by hand. The potentials have no explicit long-range electrostatics. PET-MAD's energies favour large dipoles more than r²SCAN's do, so it probably exaggerates differences between layers. The slab's free faces can set its gap. The melt's height is fixed by an assumed volume for each oxide, which the added thickness mostly repeats.", "note": "This is one small glass. Its step scatters from glass to glass by 0.6 to 1.2 V, depending on the layer, so only the mean of many is a prediction. A state's shares are as our DFT code divides it among the atoms, and another division would give other shares.", "caution": "Some of these results are doubtful; see the notes after them.", "zero_of_the_shifts": "The blank only adds HfO₂ to HfO₂, which should shift nothing, yet its vacuum step lies 0.26 ± 0.05 V from that of the stack with no layer, for an unknown cause. So the zero of these shifts is unsure by about that much, and those from the blank were mostly more negative than the measured ones.", "threshold_shift_of_all_cells_V": {"mean": -0.288, "standard_error": 0.065, "cells": 128, "mean_from_the_stack_with_no_layer": -0.023}, "r2SCAN": {"vacuum_step_hafnia_less_silica_eV": -0.713, "slab_gap_eV": 4.271, "highest_filled_state_shares": {"O": 0.95, "Si": 0.0, "Hf": 0.05, "Ho": 0.0}, "lowest_empty_state_shares": {"O": 0.5, "Si": 0.01, "Hf": 0.42, "Ho": 0.08}, "threshold_shift_V": -0.061, "largest_force_left_eV_per_angstrom": 0.101, "dopants": {"Ho": {"effective_coordination_number": 5.35, "oxygen_bond_angstrom": 2.243, "share_of_its_oxygens_on_Si": 0.37, "share_of_its_oxygens_on_Hf": 0.74}}, "Si_O_Si_bridges": 41, "oxygens_on_one_Si": 14, "O_O_bonds": 0}, "structure_from_the_learned_potentials": {"cell_angstrom": [10.5, 10.5, 29.0], "elements": "O O O O O O Si O O O O Si O Si O O O O O O Si Si O O O Si O O Si Si O O Si O O O Si Si O O O Si O Si O Si O O O O O Si Si Si O O Si Si O Si O Si O Si O O O Si O O O Si O O O Hf O O O Hf Hf Hf O O O Hf Hf O O O O O O O O O O O Hf O O Hf O Hf O Hf O O Hf Hf O O Hf O O Hf Hf Hf O O O O O Hf Hf Hf O O O O O O Hf O O O Hf Hf O O Hf Hf O O Ho Ho O O O O O O Ho Ho O Ho O O Ho O Ho O O Ho", "tags": "10001101011011010100010001101011110100110100101110011000110110110010001012112222121121221212222111111221211221212112211222212111121221121112221211111111111111111111", "positions_angstrom": [[0.945, 7.419, 12.68], [0.661, 9.747, 8.09], [6.392, 0.08, 5.825], [7.056, 6.276, 7.715], [9.082, 1.527, 11.913], [6.707, 4.461, 9.781], [3.548, 4.322, 8.337], [10.396, 4.98, 15.548], [1.014, 5.761, 5.467], [2.202, 8.936, 10.309], [5.836, 8.7, 12.71], [2.032, 4.522, 5.766], [7.789, 7.126, 12.778], [6.461, 9.313, 9.816], [0.21, 8.219, 5.972], [8.642, 2.026, 9.356], [8.786, 9.761, 6.815], [3.743, 5.357, 9.568], [6.623, 9.384, 8.24], [3.448, 2.837, 8.984], [7.683, 5.137, 8.646], [3.446, 10.029, 10.322], [4.848, 4.446, 7.368], [6.923, 8.059, 5.89], [3.56, 4.6, 5.114], [10.215, 6.526, 9.461], [4.864, 4.001, 11.662], [0.083, 6.417, 7.879], [0.737, 9.342, 9.676], [8.781, 2.547, 7.84], [7.032, 7.939, 10.414], [2.872, 5.647, 12.031], [10.315, 0.457, 12.124], [3.522, 0.58, 11.506], [0.452, 0.403, 5.712], [0.674, 4.903, 13.128], [10.4, 6.648, 6.269], [6.131, 1.59, 6.393], [0.704, 5.776, 10.534], [1.055, 0.78, 13.1], [1.228, 3.154, 5.317], [1.3, 6.028, 12.032], [7.602, 1.926, 6.952], [0.953, 1.858, 6.278], [10.228, 8.09, 9.854], [5.069, 4.354, 5.761], [8.778, 5.836, 9.641], [4.888, 9.328, 10.136], [6.722, 2.284, 11.182], [2.431, 1.623, 6.888], [10.278, 2.245, 7.332], [1.247, 4.703, 14.701], [7.993, 1.434, 10.7], [3.51, 1.493, 8.08], [5.62, 2.829, 5.441], [5.017, 1.381, 7.546], [6.512, 7.476, 11.881], [6.483, 3.866, 11.304], [8.871, 6.285, 5.782], [4.164, 5.397, 11.128], [0.207, 0.075, 10.589], [7.275, 6.494, 6.124], [7.231, 4.426, 12.628], [7.961, 10.49, 17.275], [2.263, 4.556, 7.378], [8.531, 4.134, 7.708], [7.392, 10.445, 10.548], [10.399, 9.663, 6.645], [6.222, 5.468, 5.369], [3.064, 0.186, 8.889], [9.606, 9.731, 12.936], [7.186, 9.444, 6.704], [0.894, 8.875, 16.324], [4.007, 10.137, 23.873], [4.694, 4.794, 16.545], [7.858, 7.406, 16.491], [9.243, 2.491, 21.872], [7.503, 7.697, 23.828], [7.509, 10.14, 23.876], [5.754, 3.738, 23.456], [6.763, 4.38, 17.313], [7.506, 1.08, 22.351], [6.376, 0.019, 17.682], [7.326, 1.694, 20.182], [4.004, 2.444, 23.823], [4.774, 8.746, 14.551], [4.009, 6.325, 22.35], [9.256, 10.461, 22.062], [4.032, 0.803, 16.716], [4.004, 4.888, 23.881], [1.622, 1.819, 17.891], [2.249, 2.484, 21.871], [0.509, 4.884, 23.886], [9.251, 7.738, 21.87], [5.758, 10.462, 22.059], [0.214, 3.741, 19.761], [6.461, 6.55, 17.722], [7.882, 0.511, 15.708], [1.82, 2.626, 19.742], [7.619, 6.468, 20.306], [0.39, 1.106, 20.145], [5.759, 8.99, 23.448], [5.752, 2.488, 21.868], [3.758, 6.549, 16.383], [7.504, 4.889, 23.885], [9.122, 2.286, 19.608], [3.876, 6.205, 20.276], [0.499, 2.442, 23.826], [9.253, 3.739, 23.46], [5.78, 6.641, 19.655], [5.758, 5.209, 22.066], [4.228, 0.958, 19.915], [7.506, 6.328, 22.356], [2.365, 9.411, 18.908], [5.74, 2.572, 17.714], [2.26, 8.987, 23.449], [0.51, 6.322, 22.353], [5.436, 2.688, 19.701], [4.564, 2.604, 14.758], [2.265, 7.734, 21.864], [7.499, 2.446, 23.829], [4.013, 7.695, 23.821], [9.257, 5.212, 22.073], [2.46, 7.507, 19.68], [4.006, 1.076, 22.348], [0.471, 6.895, 16.489], [0.731, 6.643, 20.188], [4.726, 8.307, 19.173], [3.513, 3.407, 19.096], [0.514, 7.693, 23.82], [6.76, 8.513, 15.311], [2.258, 5.206, 22.063], [9.257, 8.991, 23.453], [9.051, 0.961, 18.057], [9.455, 6.568, 17.667], [0.507, 10.134, 23.879], [5.932, 1.429, 15.875], [4.33, 10.062, 18.341], [8.386, 3.831, 18.474], [2.254, 10.458, 22.06], [0.505, 1.074, 22.353], [2.255, 3.738, 23.456], [9.508, 7.462, 15.083], [5.759, 7.737, 21.864], [0.897, 9.025, 14.063], [5.607, 4.528, 14.343], [8.653, 9.06, 17.472], [2.186, 6.676, 17.784], [2.064, 6.093, 15.222], [4.215, 8.484, 16.526], [2.074, 3.391, 14.987], [7.41, 5.606, 15.516], [7.602, 9.715, 13.763], [3.293, 1.135, 13.502], [3.017, 9.547, 14.071], [9.447, 5.595, 19.562], [6.915, 3.192, 15.612], [5.916, 4.596, 19.279], [3.323, 2.879, 16.821], [5.321, 6.427, 11.547], [0.634, 10.384, 18.003], [5.546, 0.203, 14.278], [4.625, 6.681, 14.555], [8.87, 5.617, 13.849]]}, "structure_after_r2SCAN": {"cell_angstrom": [10.5, 10.5, 29.0], "elements": "O O O O O O Si O O O O Si O Si O O O O O O Si Si O O O Si O O Si Si O O Si O O O Si Si O O O Si O Si O Si O O O O O Si Si Si O O Si Si O Si O Si O Si O O O Si O O O Si O O O Hf O O O Hf Hf Hf O O O Hf Hf O O O O O O O O O O O Hf O O Hf O Hf O Hf O O Hf Hf O O Hf O O Hf Hf Hf O O O O O Hf Hf Hf O O O O O O Hf O O O Hf Hf O O Hf Hf O O Ho Ho O O O O O O Ho Ho O Ho O O Ho O Ho O O Ho", "tags": "10001101011011010100010001101011110100110100101110011000110110110010001012112222121121221212222111111221211221212112211222212111121221121112221211111111111111111111", "positions_angstrom": [[0.7, 7.134, 12.661], [0.661, 9.747, 8.09], [6.392, 0.08, 5.825], [7.056, 6.276, 7.715], [8.95, 1.464, 11.889], [6.654, 4.426, 9.709], [3.548, 4.322, 8.337], [10.106, 4.673, 15.328], [1.014, 5.761, 5.467], [2.146, 8.906, 10.28], [5.645, 8.506, 12.574], [2.032, 4.522, 5.766], [7.647, 6.992, 12.674], [6.396, 9.236, 9.797], [0.21, 8.219, 5.972], [8.619, 1.954, 9.33], [8.786, 9.761, 6.815], [3.643, 5.376, 9.546], [6.623, 9.384, 8.24], [3.448, 2.837, 8.984], [7.683, 5.137, 8.646], [3.386, 10.0, 10.311], [4.848, 4.446, 7.368], [6.923, 8.059, 5.89], [3.56, 4.6, 5.114], [10.198, 6.482, 9.447], [4.723, 3.838, 11.526], [0.083, 6.417, 7.879], [0.681, 9.304, 9.667], [8.781, 2.547, 7.84], [6.88, 7.795, 10.31], [2.736, 5.45, 12.035], [10.114, 0.326, 12.103], [3.392, 0.529, 11.508], [0.452, 0.403, 5.712], [0.476, 4.585, 12.939], [10.4, 6.648, 6.269], [6.131, 1.59, 6.393], [0.692, 5.647, 10.43], [0.827, 0.571, 13.123], [1.228, 3.154, 5.317], [1.15, 5.787, 11.982], [7.602, 1.926, 6.952], [0.953, 1.858, 6.278], [10.193, 8.038, 9.853], [5.069, 4.354, 5.761], [8.754, 5.813, 9.662], [4.832, 9.316, 10.115], [6.581, 2.16, 10.983], [2.431, 1.623, 6.888], [10.278, 2.245, 7.332], [0.979, 4.348, 14.527], [7.911, 1.337, 10.639], [3.51, 1.493, 8.08], [5.62, 2.829, 5.441], [5.017, 1.381, 7.546], [6.376, 7.308, 11.769], [6.343, 3.733, 11.164], [8.871, 6.285, 5.782], [4.017, 5.26, 11.106], [0.089, 0.008, 10.576], [7.275, 6.494, 6.124], [7.059, 4.242, 12.518], [7.618, 10.154, 17.093], [2.263, 4.556, 7.378], [8.531, 4.134, 7.708], [7.367, 10.316, 10.555], [10.399, 9.663, 6.645], [6.222, 5.468, 5.369], [3.064, 0.186, 8.889], [9.365, 9.572, 12.823], [7.186, 9.444, 6.704], [0.586, 8.567, 16.14], [3.625, 9.732, 23.612], [4.39, 4.468, 16.322], [7.559, 7.08, 16.317], [8.862, 2.086, 21.61], [7.122, 7.292, 23.566], [7.127, 9.735, 23.615], [5.373, 3.333, 23.194], [6.42, 4.066, 17.117], [7.124, 0.675, 22.089], [6.032, -0.302, 17.475], [6.954, 1.327, 19.925], [3.623, 2.039, 23.562], [4.502, 8.472, 14.363], [3.628, 5.92, 22.088], [8.874, 10.056, 21.801], [3.693, 0.496, 16.438], [3.622, 4.483, 23.62], [1.297, 1.452, 17.638], [1.868, 2.079, 21.609], [0.128, 4.479, 23.624], [8.87, 7.333, 21.609], [5.376, 10.056, 21.797], [-0.138, 3.383, 19.509], [6.083, 6.24, 17.49], [7.586, 0.197, 15.534], [1.456, 2.252, 19.486], [7.248, 6.066, 20.047], [0.026, 0.734, 19.889], [5.377, 8.585, 23.187], [5.37, 2.083, 21.606], [3.505, 6.242, 16.203], [7.123, 4.484, 23.624], [8.752, 1.944, 19.386], [3.495, 5.842, 20.024], [0.118, 2.037, 23.565], [8.872, 3.334, 23.199], [5.402, 6.283, 19.435], [5.376, 4.804, 21.804], [3.85, 0.61, 19.656], [7.124, 5.923, 22.094], [1.98, 9.078, 18.667], [5.376, 2.255, 17.484], [1.878, 8.582, 23.187], [0.128, 5.917, 22.092], [5.067, 2.321, 19.47], [4.31, 2.359, 14.59], [1.884, 7.328, 21.602], [7.117, 2.041, 23.567], [3.632, 7.29, 23.56], [8.876, 4.807, 21.812], [2.097, 7.174, 19.449], [3.624, 0.67, 22.087], [0.19, 6.567, 16.281], [0.376, 6.266, 19.932], [4.33, 7.954, 18.932], [3.144, 3.05, 18.86], [0.133, 7.288, 23.559], [6.472, 8.218, 15.168], [1.876, 4.801, 21.802], [8.875, 8.586, 23.192], [8.702, 0.644, 17.844], [9.17, 6.224, 17.453], [0.126, 9.728, 23.618], [5.649, 1.148, 15.685], [3.928, 9.69, 18.052], [8.009, 3.509, 18.296], [1.872, 10.053, 21.798], [0.123, 0.669, 22.092], [1.874, 3.333, 23.194], [9.206, 7.184, 14.931], [5.377, 7.332, 21.602], [0.627, 8.804, 13.942], [5.368, 4.249, 14.171], [8.331, 8.737, 17.31], [1.888, 6.362, 17.555], [1.82, 5.702, 15.063], [3.889, 8.216, 16.322], [1.75, 3.004, 14.829], [7.132, 5.304, 15.309], [7.364, 9.43, 13.662], [3.024, 0.882, 13.507], [2.739, 9.241, 13.888], [9.096, 5.241, 19.33], [6.645, 2.899, 15.425], [5.522, 4.248, 19.052], [3.031, 2.551, 16.628], [5.2, 6.244, 11.512], [0.263, 10.067, 17.789], [5.26, -0.085, 14.124], [4.375, 6.398, 14.395], [8.638, 5.385, 13.689]]}, "notes_on_the_results": {"known_limit": "Where our DFT code holds a lanthanide's 4f shell in the core, it uses pslibrary's PAW files with an added f projector. That projector was set by agreement with VASP, so a repeat in VASP isn't wholly independent. "}, "run_times": ["melt and quench of 2 cells with the learned potential PET-MAD, 64 runs (164 atoms): 2,412 to 5,199 s each on 4 vCPUs (AMD EPYC, Intel Xeon).", "r²SCAN relaxation in our DFT code, 128 runs (164 atoms): 117 to 1,041 s each on 16 vCPUs (AMD EPYC, Intel Xeon).", "HSE06 single point in our DFT code, 4 runs (164 atoms): 493 to 879 s each on 16 vCPUs (AMD EPYC, Intel Xeon)."]}